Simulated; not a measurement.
{"formula": "NaEuPt2P2", "space_group": "P6_3/mmc", "property": "electric field gradients and quadrupole couplings", "method": {"name": "r²SCAN", "program": "dft", "known_error": "In our tests on 74 crystals, none a known magnet or with a U, 83 quadrupole couplings lay typically 10% from the measured ones, but small ones can be far off, and in four salts with nearly degenerate d orbitals Fe's Mössbauer splittings were mostly 1.6 to 3 times too large."}, "notes": ["The gradients are for atoms at rest. Vzz is the tensor's principal value of largest size. A coupling is the size of eQVzz/h, for the isotope's tabulated quadrupole moment Q (Stone, IAEA, INDC(NDS)-0833, 2021).", "Spin–orbit coupling is left out, which can move the gradients at and beside Eu and Pt. In our tests it moved some heavy elements' by next to nothing, and Bi's in Bi₂Se₃ by over half.", "We haven't compared a gradient at Eu with measurement, so the known error doesn't cover it.", "The gradients are those of the magnetic state, whose order, uneven filling of the orbitals or slight distortion can give a site a gradient or an asymmetry that the structure's symmetry forbids. Where it makes a site's atoms differ, the largest is given. An NQR line leaves out the hyperfine field of that order, which would split it.", "The remaining notes are on the crystal's structure and ground state.", "r²SCAN puts Eu's filled 4f levels too high, which narrows the gap of a compound of divalent Eu or closes it, and its volume can be 5% too small. It also binds trivalent Eu too weakly, by about 0.6 eV for each Eu atom beyond its usual error, in our test against measurement.", "r²SCAN can choose the wrong magnetic order in a metal."], "caution": "Some of these results are doubtful; see the notes after them.", "values": {"sites": {"Na": {"Vzz_1e21_V_per_m2": -0.43, "asymmetry": 0.0, "Vzz_axis": "along c", "isotope": "23Na", "quadrupole_coupling_size_MHz": 1.08, "highest_NQR_line_MHz": 0.541}, "Eu": {"Vzz_1e21_V_per_m2": -2.49, "asymmetry": 0.0, "isotope": "151Eu", "quadrupole_coupling_size_MHz": 54.3, "highest_NQR_line_MHz": 16.3}, "Pt": {"Vzz_1e21_V_per_m2": null}, "P": {"Vzz_1e21_V_per_m2": null}}}, "structure": {"cell": {"a": 4.018, "c": 17.441}, "sites": [["Na", "2a", 0, 0, 0], ["Eu", "2b", 0, 0, 0.25], ["Pt", "4f", "1/3", "2/3", 0.1235], ["P", "4f", "1/3", "2/3", 0.631]], "relaxed_in": "r²SCAN", "starting_structure": "a calculated one, made by putting other elements into a structure from the Materials Project or the Crystallography Open Database and relaxing it with the learned potential PET-OMat"}, "ground_state": {"method": "r²SCAN", "program": "dft", "energy_above_hull_meV_per_atom": 64, "magnetic_order": "ferromagnetic", "kind_of_order_is_decided_in_this_method": false}, "notes_on_the_results": {"notes": ["In 10²¹ V/m², Vzz comes out as +26.1 (asymmetry 0.00) at Pt. That isn't given as a value, since it's what is left of large parts that cancel, on which our codes have disagreed.", "In 10²¹ V/m², Vzz comes out as −1.1 (asymmetry 0.00) at P. That isn't given as a value, since it changes much with the k-points.", "At Eu, a coarser mesh of k-points may change the gradient by up to a quarter, or by 0.04 × 10²¹ V/m² where it is small.", "The remaining notes are on the crystal's structure and ground state.", "The magnetic order is undecided, since the lowest states are too close to rank with confidence."]}, "run_times": {"this_property": ["r²SCAN single point with electric field gradients, 2 runs (12 atoms, spin-polarised): 26 s (432 k-points) and 72 s (1,024 k-points) on 16 vCPUs (Intel Xeon)."]}}